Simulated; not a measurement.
{"formula": "Y4Al2O9", "space_group": "P2_1/c", "property": "point defect", "of": {"defect": "N on O's site", "site": ["O", "4e", 0.1134, 0.7366, 0.5366]}, "method": {"name": "r²SCAN supercell at one k-point, searched from several starting structures in PBEsol, relaxed in VASP, given its energies by single points in our DFT code, corrected for its size, and set against HSE06's band edges", "program": "VASP 6.6.1 for the supercells' structures, with our DFT code for their energies, our DFT code for the band edges and the permittivity, and pydefect 0.10.1 for the correction", "known_error": "Twenty-four acceptors' levels were 0.26 eV from measured ones on average, and mostly too deep; formation energies were 0.5 eV off for Schottky and Frenkel pairs, nearly all in halides, and a like calculation of neutral oxygen vacancies was 0.8 eV off. All those tests but the oxygen vacancies' had VASP's energies for the supercells, and not our DFT code's. The cells weren't relaxed again in our DFT code, which would usually change the energies only slightly. A capture's relaxation and emission peak are more sensitive to that."}, "notes": ["The remaining notes are on the crystal's structure and ground state.", "The gap in r²SCAN is typically 20 to 30% too narrow, by our tests."], "caution": "Some of these results are doubtful; see the notes after them.", "values": {"host_band_gap_eV": 6.13, "stable_charges": [3, 2, 1, 0, -1], "transition_levels": [{"charges": "+3/+2", "above_valence_band_eV": null, "below_conduction_band_eV": null}, {"charges": "+2/+1", "above_valence_band_eV": 1.96, "below_conduction_band_eV": 4.17}, {"charges": "+1/0", "above_valence_band_eV": 2.06, "below_conduction_band_eV": 4.07}, {"charges": "0/-1", "above_valence_band_eV": 2.46, "below_conduction_band_eV": 3.67}], "formation_energy_with_fermi_level_at_valence_band_top_eV": {"+3": null, "+2": null, "+1": 0.43, "0": 2.5, "-1": 4.95}, "formation_energy_with_fermi_level_in_mid_gap_eV": 1.89, "growth_for_these_energies": {"favours_the_defect": "most", "chemical_potentials_from_elements_at_0_K_eV": {"N": -1.03, "O": -4.19}, "in_equilibrium_with": ["the phases into which the crystal would decompose, in its place", "N₂ gas at 1000 K and 1 bar", "solid Y₂O₃ from the Materials Project", "solid AlN from the Materials Project"]}, "unpaired_electrons": {"+3": null, "+2": null, "+1": 0, "0": 1, "-1": 0}, "capture_of_a_carrier": {"charge_before": 0, "captures": "electron", "zero_phonon_line_eV": 3.67, "relaxation_energy_eV": null, "mean_phonon_energy_meV": null, "huang_rhys_factor": null, "classical_barrier_to_nonradiative_capture_eV": null, "emission_peak_if_radiative_eV": null, "emission_width_at_300_K_eV": null}}, "structure": {"cell": {"a": 7.347, "b": 10.415, "c": 11.135, "beta": 108.35}, "sites": [["Y", "4e", 0.0852, 0.117, 0.4117], ["Y", "4e", 0.2321, 0.6118, 0.7131], ["Y", "4e", 0.2764, 0.0941, 0.8051], ["Y", "4e", 0.4092, 0.6326, 0.0587], ["Al", "4e", 0.0883, 0.6801, 0.3842], ["Al", "4e", 0.4551, 0.1748, 0.1243], ["O", "4e", 0.0258, 0.5244, 0.3293], ["O", "4e", 0.0332, 0.2286, 0.7477], ["O", "4e", 0.1134, 0.7366, 0.5366], ["O", "4e", 0.1891, 0.0033, 0.6064], ["O", "4e", 0.3185, 0.7228, 0.3824], ["O", "4e", 0.3218, 0.2366, 0.9779], ["O", "4e", 0.3334, 0.0002, 0.3911], ["O", "4e", 0.4329, 0.0104, 0.1414], ["O", "4e", 0.4759, 0.2418, 0.7659]], "relaxed_in": "r²SCAN", "starting_structure": "a calculated one from the Materials Project"}, "ground_state": {"method": "r²SCAN", "program": "our DFT code", "energy_above_hull_meV_per_atom": 22, "magnetic_order": "none"}, "notes_on_the_results": {"notes": ["Charges from +3 to −1 were calculated, in a supercell of 120 atoms whose images lie 11.2 Å apart. There, at one mean-value k-point, away from Γ, VASP relaxed 18 defect structures with PBEsol, and then, with r²SCAN, the best at each charge that the defect held. A relaxation stops, often at its first step in the second functional, once it is predicted to gain under 4 meV more in the first or 8 meV in the second, and that gain is counted. One that runs out of steps may have up to 50 meV left. The size correction (after Kumagai and Oba) uses a static permittivity of 12.4 to 14.3 by axis. Of three sites it is on the one that is lowest at a charge of −1, by 0.04 and 0.16 eV in PBEsol. Its other charges were started only there, and on another site its levels may differ. Of the nine sites that O has, only three were calculated.", "Aligned by the mean electrostatic potential, HSE06's valence-band top lies 0.77 eV below r²SCAN's, and its conduction-band bottom 0.21 eV above r²SCAN's, whose gap is 5.14 eV with the supercell's settings. Unless it is said below, a deep level stays put while those edges move, so its depth changes by that edge's shift.", "The formation energies and levels are from single points in our DFT code with r²SCAN, at the same k-point, on the structures that VASP relaxed: the perfect cell's and the defect's at charges of +3, +2, +1, 0 and −1. The elements' energies are our DFT code's too, as the chemical potentials are. The structures, the spins, the orbitals that decide which states count and the relaxation that follows a capture are VASP's. So are r²SCAN's own gap and band edges above, and the energy by which the perfect crystal traps a carrier, which therefore compares only roughly with the energies here.", "At a charge of −1, it has 1 Al at 1.78 Å and 3 Y at 2.23 to 2.34 Å, where O had 1 Al at 1.75 Å and 3 Y at 2.29 to 2.51 Å. At a charge of 0, with one unpaired electron and 74% of the atoms' spin on one N, it has 1 Al at 1.82 Å and 3 Y at 2.34 to 2.62 Å, where O had 1 Al at 1.75 Å and 3 Y at 2.29 to 2.51 Å. At a charge of +1, it has 1 O at 1.54 Å, 1 Al at 1.83 Å and 2 Y at 2.30 to 2.48 Å, where O had 1 Al at 1.75 Å and 3 Y at 2.29 to 2.51 Å (of which 1 Y is now 3.56 Å away), and lies 0.9 Å off the site, and one O atom has moved 0.9 Å towards the defect's site. At a charge of +2, with one unpaired electron and 66% of the atoms' spin on one N, it has 1 O at 1.38 Å, 1 Al at 1.88 Å and 1 Y at 2.40 Å, where O had 1 Al at 1.75 Å and 3 Y at 2.29 to 2.51 Å (of which 2 Y are now 2.76 to 3.69 Å away), and lies 1.0 Å off the site, and one O atom has moved 0.9 Å towards the defect's site. At a charge of +3, it has 2 O at 1.45 to 1.47 Å and 1 Al at 1.95 Å, where O had 1 Al at 1.75 Å and 3 Y at 2.29 to 2.51 Å (of which 3 Y are now 2.64 to 4.24 Å away), and lies 1.5 Å off the site, and 3 O atoms have moved 0.8 to 1.0 Å towards the defect's site.", "These energies put the crystal 22 meV per atom above its competing phases of other formulas, which is within the functional's error, so it is taken as level with them, which narrows the chemical potentials' range or fixes them.", "At a charge of 0 the defect can capture an electron from the conduction-band bottom, which frees 3.67 eV. The energy that the atoms then give to phonons is too sensitive to the small forces that were left on the initial structure, so it isn't given, and nor is what follows from it. Any error in HSE06's gap passes into these energies. The electron is taken from its band's edge, though by this method it first traps itself in this crystal, by perhaps 0.42 eV, which would lower the zero-phonon line by as much.", "N₂ and O₂ are taken as no richer than at 1000 K and 1 bar, and all else is at 0 K. With the Fermi level near enough to the valence-band top, or less than 1.18 eV below the conduction-band bottom, its energy is below zero, so it would form until it had pushed the Fermi level back.", "By this method, the last hole at a charge of +3 is bound hardly more deeply, if at all, than one that traps itself in the perfect crystal, which gains 0.97 eV with its self-interaction avoided. So it may belong or pass to the host, and that charge may not be stable. The charge +1 is stable by only 0.05 eV, which is within this method's error, so it may not be stable at all. Only the nearest neighbours are listed, so longer bonds may be left out. HSE06 often makes so wide a gap too narrow, by a few tenths of an eV or, in the widest, by over 2 eV, so levels may lie further from one edge or both than is given, and one just inside the true gap may be missed. The edges' error also passes into the formation energies of charged states, and of those with a shallow or localised carrier.", "Another form of this crystal is 2 meV per atom lower, so this one may be unstable to a distortion that this supercell can't hold.", "With two or more holes, this defect may have a lower structure than the search found, since the atoms around it can then bond or move in more ways than were tried. So the values that this is likeliest to change aren't given, and the others are for the structures that were found."]}, "run_times": {"this_property": ["Our DFT code, r²SCAN single point (60 atoms, 12 k-points): 17 s on 16 vCPUs (AMD EPYC).", "Our DFT code, r²SCAN single point, 6 runs (120 atoms, 1 k-point): from 27 s to 2.1 min (spin-polarised) on 4 vCPUs (Intel Xeon), summing to 8.0 min.", "Our DFT code, HSE06 single point with band energies (60 atoms, 6 k-points, bands at 1 k-point): 2.3 min on 32 vCPUs (AMD EPYC).", "Our DFT code, r²SCAN single point with band energies (60 atoms, 36 k-points, bands at 4 k-points): 21 s on 16 vCPUs (AMD EPYC).", "Our DFT code, r²SCAN DFPT Γ-point phonons, permittivity and Born charges with their ground state (60 atoms, 12 k-points, further k-points of its own for the field's response): 6.9 min on 16 vCPUs (AMD EPYC).", "pydefect, finite-size charge corrections, 21 runs: 2 to 4 s each on 4 vCPUs, summing to 56 s.", "Its runs, timed or not, include those on the perfect crystal, and any on an element, but not those behind its hull of competing phases."]}}